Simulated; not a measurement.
{"formula": "Rb3GdAs2S8", "space_group": "C2/c", "property": "relaxed structure and formation energy", "method": {"name": "r²SCAN+rVV10", "program": "dft"}, "notes": ["A learned potential took the relaxation's first steps, and DFT finished it. No distortion of lower symmetry was looked for, except any that an order of spins or orbitals brings, so the crystal may be unstable against one.", "The hull is built from a list of measured and predicted phases of these elements, in the same method. Most of those were relaxed by a learned potential and then loosely by DFT, which in a few left the potential's cell as it was.", "A label such as Rb1 counts that element's sites, in the structure's order.", "Our list of phases has no other structure of this formula, so none was compared.", "The gap in r²SCAN+rVV10 is typically 20 to 30% too narrow, by our tests.", "r²SCAN+rVV10 can choose the wrong magnetic order, or give one to a crystal that really has none."], "caution": "Some of these results are doubtful; see the notes after them.", "structure": {"cell": {"a": 10.557, "b": 18.565, "c": 9.233, "beta": 117.99}, "sites": [["Rb", "4a", 0, 0, 0], ["Rb", "4e", 0, 0.2296, 0.25], ["Rb", "4e", 0, 0.4891, 0.25], ["Gd", "4e", 0, 0.7438, 0.25], ["As", "8f", 0.2171, 0.3774, 0.0975], ["S", "8f", 0.0123, 0.3539, 0.5269], ["S", "8f", 0.1831, 0.1762, 0.6644], ["S", "8f", 0.2005, 0.1717, 0.0558], ["S", "8f", 0.2511, 0.4906, 0.1246]], "relaxed_in": "r²SCAN+rVV10", "before_relaxation": {"source": "a guess, made by putting other elements into another crystal's structure, and relaxing or resizing it with learned potentials", "space_group": "C2/c", "cell": {"a": 10.733, "b": 19.445, "c": 9.428, "beta": 118.97}, "sites": [["Rb", "4a", 0, 0, 0], ["Rb", "4e", 0, 0.2355, 0.25], ["Rb", "4e", 0, 0.491, 0.25], ["Gd", "4e", 0, 0.7462, 0.25], ["As", "8f", 0.2154, 0.3722, 0.0952], ["S", "8f", 0.0123, 0.3502, 0.5355], ["S", "8f", 0.186, 0.1794, 0.6702], ["S", "8f", 0.1967, 0.1743, 0.0472], ["S", "8f", 0.2484, 0.4805, 0.1237]]}}, "values": {"formation_energy_eV_per_atom": -1.086, "energy_above_hull_meV_per_atom": 0, "cohesive_energy_eV_per_atom": 3.77, "band_gap_eV": 1.99, "gap_is_direct": false, "least_direct_gap_eV": 2.14, "density_g_per_cm3": 3.41, "volume_Å3_per_atom": 28.53, "magnetic_order": "ferromagnetic", "kind_of_order_is_decided_in_this_method": false, "net_moment_μB_per_formula_unit": 7.0, "dimensions_of_bonding": 3, "is_polar": false, "nearest_neighbours_Å": {"As–S": 2.13, "Gd–S": 2.79, "Rb–S": 3.22}, "neighbours": {"Rb1 and Rb2": "8 S at 3.22 to 3.74 Å", "Rb3": "8 S at 3.24 to 3.61 Å [distorted RbS₈ cube]", "Gd": "8 S at 2.79 to 3.11 Å", "As": "4 S (1 at 2.13 and 3 at 2.18 Å) [AsS₄ tetrahedron, angles 105 to 113°]", "S1 and S2": "1 As at 2.18 Å, 1 Gd at 2.79 to 2.83 Å and 3 Rb at 3.40 to 3.74 Å", "S3": "1 As at 2.18 Å, 2 Gd at 3.05 and 3.11 Å and 2 Rb at 3.52 and 3.73 Å", "S4": "1 As at 2.13 Å and 4 Rb at 3.22 to 3.35 Å"}, "shortest_distances_of_other_pairs_Å": {"Rb–As": 3.82}, "lowest_mixture_of_other_formulas": [{"formula": "RbAsS3", "space_group": "P2_1", "share_of_atoms": 0.393, "formation_energy_eV_per_atom": -0.645, "structure_is_by_analogy": true}, {"formula": "Rb3AsS4", "space_group": "Pnma", "share_of_atoms": 0.286, "formation_energy_eV_per_atom": -1.069, "structure_is_from": "Alexandria"}, {"formula": "Gd10S19", "space_group": "P4_2/n", "share_of_atoms": 0.207, "formation_energy_eV_per_atom": -2.096, "structure_is_from": "the Materials Project"}, {"formula": "RbAsS2", "space_group": "Cc", "share_of_atoms": 0.114, "formation_energy_eV_per_atom": -0.781, "structure_is_by_analogy": true}], "energy_above_that_mixture_meV_per_atom": -4}, "notes_on_the_results": {"notes": ["The lowest orders that were compared lie within 1 meV per magnetic atom of each other, so in this method the crystal would order only below about 10 K, if at all, unless other pairs of spins couple more strongly.", "Through its 8 S, Gd shares edges with 2 Gd and 4 As. Through its 4 S, As shares edges with 2 Gd. That count leaves out Rb.", "The formation energy is relative to bcc Rb, ferromagnetic hcp Gd, grey As and orthorhombic S₈.", "The magnetic order is undecided, since the lowest states are too close to rank with confidence.", "The band gap runs from the top of the valence bands at the zone-boundary point k = (0, 1, 0) in the majority spin to the bottom of the conduction bands at Γ in the other. The least direct gap within one spin lies at the zone-boundary point k = (0, 1, 0). Here k is in the reciprocal axes of the conventional cell."], "on_the_method": {"known_error": "On compounds with a large volume per atom in our tests, it missed measured formation enthalpies by 0.06 eV per atom and volumes by 1.7% on average. Its competing phases and elements may have used any of our builds. Put on one zero, their energies agreed within 0.13 meV per atom in nine of ten, but about one magnetic run in fifty ended in another state."}}, "run_times": {"relaxation_and_ground_state": ["The learned potential PET-OMat, first guess at the structure, which DFT may not use (28 atoms): 9 s on 4 vCPUs (Intel Xeon).", "r²SCAN+rVV10 single point, 15 runs (spin-polarised): from 12 s (56 atoms, 8 k-points, light settings) to 54 s (28 atoms, 48 k-points) on 16 vCPUs, summing to 7.1 min.", "r²SCAN+rVV10 relaxation (28 atoms, 16 k-points, spin-polarised, 8 steps): 38 s on 16 vCPUs (Intel Xeon).", "r²SCAN+rVV10 single point with band energies, 2 runs (28 atoms, 48 k-points, spin-polarised): 64 s (bands at 10 k-points) and 1.9 min (bands at 44 k-points) on 16 vCPUs (Intel Xeon).", "Together these used 2.9 vCPU-hours."]}}